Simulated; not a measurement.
{"formula": "Na3Tl3OsO8", "space_group": "C2/m", "property": "altermagnetism and spin splitting", "method": {"name": "r²SCAN", "program": "dft", "known_error": "Its classing of a given order agreed with a second analysis for all 137 antiferromagnets in our tests, so it is as sure as the calculated order and structure."}, "notes": ["These values belong to the calculated collinear order, which may well not be the real one, and another order would have others.", "The values leave out spin–orbit coupling.", "The remaining notes are on the crystal's structure and ground state.", "The magnetic orders were compared without spin–orbit coupling, which is strong on Os, and can change which is lowest.", "r²SCAN can choose the wrong magnetic order, or give one to a crystal that really has none."], "caution": "The crystal's structure or ground state is in some doubt; see the notes after the results.", "structure": {"cell": {"a": 11.461, "b": 6.847, "c": 11.682, "beta": 108.68}, "sites": [["Na", "2a", 0, 0, 0], ["Na", "2d", 0, 0.5, 0.5], ["Na", "8j", 0.0001, 0.2478, 0.2562], ["Tl", "4e", 0.25, 0.25, 0], ["Tl", "4f", 0.25, 0.25, 0.5], ["Tl", "4i", 0.2462, 0, 0.7469], ["Os", "4i", 0.249, 0, 0.2536], ["O", "4i", 0.1293, 0, 0.856], ["O", "4i", 0.1509, 0, 0.3689], ["O", "4i", 0.3517, 0, 0.1551], ["O", "4i", 0.3596, 0, 0.6284], ["O", "8j", 0.1487, 0.2014, 0.1552], ["O", "8j", 0.1501, 0.2926, 0.639]], "relaxed_in": "r²SCAN", "starting_structure": "a calculated one from the Alexandria database"}, "values": {"is_altermagnet": false, "largest_spin_moment_within_a_sphere_μB": 0.93}, "ground_state": {"method": "r²SCAN", "program": "dft", "energy_above_hull_meV_per_atom": 33, "magnetic_order": "antiferromagnetic"}, "notes_on_the_results": {"notes": ["In the calculated order, spins are opposed in all of the Os–Os pairs at 6.68 Å and in all at 6.69 Å. The real crystal's pattern can be another.", "It isn't an altermagnet, since a translation takes one spin's atoms to the other's, which makes the two spins' bands the same at every k-point. None of the orders that were searched is one.", "The remaining notes are on the crystal's structure and ground state.", "The crystal's relaxation began in space group R-3m with 15 atoms in the primitive cell, and didn't keep that symmetry.", "The pattern of the opposed spins is in doubt, since the order that was lowest in rougher runs seems to lack a change of structure by which the ground state gained.", "Against the structure on which the magnetic orders were first compared, the lowest one's relaxation strains the crystal by up to 1.3% and shifts atoms by up to 0.25 Å.", "The ground state's band edges weren't searched for again with spin–orbit coupling, so its gap with that may be too wide.", "Without a U, the gap in r²SCAN of a compound with moments on an open d shell can be several times too narrow."]}}